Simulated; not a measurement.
{"formula": "KOsONBr5", "space_group": "P-1", "property": "Mössbauer parameters", "of": {"nucleus": "189Os"}, "method": {"name": "r²SCAN+rVV10", "program": "dft", "known_error": "These runs use the DFT code's usual PAW data, as the ground state did."}, "notes": ["The parameters are for atoms at rest. Velocities are for the γ ray of 36.2 keV. The coupling is eQVzz, for the ground level's tabulated quadrupole moment Q of +860 mb (Stone, IAEA, INDC(NDS)-0833, 2021).", "The hyperfine field rests on the calculated magnetic order, leaves out its orbital and dipolar parts, which can be as large, and isn't given as a value. It has hardly been tested at this nucleus, and may be several times off.", "The isomer shift is against a source of ¹⁸⁹Ir, from the density at the nucleus by a straight line that is fitted to the measured shifts of 5 sites. So few sites, none of them in an alloy, make the known error itself unsure, and three of them are complex ions, which we calculated in salts of our own choice. We haven't compared this nucleus's calculated couplings with measured ones.", "Spin–orbit coupling is left out, which can move the gradients at and beside Os. In our tests it moved some heavy elements' by next to nothing, and Bi's in Bi₂Se₃ by over half.", "The gradients are those of the magnetic state, whose order, uneven filling of the orbitals or slight distortion can give a site a gradient or an asymmetry that the structure's symmetry forbids.", "The gradient at Os depends on how its open d shell is filled, which spin–orbit coupling, left out here, can change. In our tests on four salts of Fe with nearly degenerate d orbitals, the splittings were mostly 1.6 to 3 times too large.", "The remaining notes are on the crystal's structure and ground state.", "Without a U, the gap in r²SCAN+rVV10 of a compound with moments on an open d shell can be several times too narrow.", "The magnetic orders were compared without spin–orbit coupling, which is strong on Os, and can change which is lowest.", "r²SCAN+rVV10 can choose the wrong magnetic order, or give one to a crystal that really has none."], "structure": {"cell": {"a": 6.925, "b": 7.247, "c": 10.77, "alpha": 87.92, "beta": 76, "gamma": 81.52}, "sites": [["K", "2i", 0.2355, 0.2372, 0.0185], ["Os", "2i", 0.1402, 0.7304, 0.2629], ["O", "2i", 0.0133, 0.2117, 0.4651], ["N", "2i", 0.0487, 0.7617, 0.4277], ["Br", "2i", 0.0915, 0.9868, 0.7806], ["Br", "2i", 0.1247, 0.4627, 0.7529], ["Br", "2i", 0.2696, 0.6983, 0.0234], ["Br", "2i", 0.371, 0.4426, 0.2871], ["Br", "2i", 0.4097, 0.9282, 0.2546]], "relaxed_in": "r²SCAN+rVV10", "starting_structure": "a calculated one from the Open Quantum Materials Database"}, "values": {"sites": {"Os": {"isomer_shift_mm_per_s": 0.23, "quadrupole_coupling_mm_per_s": -22.18, "Vzz_1e21_V_per_m2": -31.1, "asymmetry": 0.02, "Vzz_axis": "towards a neighbouring N", "contact_hyperfine_field_T": null}}}, "ground_state": {"method": "r²SCAN+rVV10", "program": "dft", "energy_above_hull_meV_per_atom": 34, "magnetic_order": "antiferromagnetic"}, "notes_on_the_results": {"notes": ["At Os the calculation gives a contact hyperfine field of size 12.5 T.", "By Löwdin's projections in the DFT code, Os's d orbitals hold 6.41 electrons, and dxy + dx²−y² − (dxz + dyz)/2 − dz² is +0.10, with z along the axis of Vzz. These counts move charge from anions to cations, so they compare only between sites with like neighbours, and to about 0.03 electron. A positive imbalance makes Vzz more positive, but uneven p orbitals, which aren't counted, often outweigh it.", "The remaining notes are on the crystal's structure and ground state.", "The crystal's relaxation began in space group P2_1/m with 18 atoms in the primitive cell, and didn't keep that symmetry."]}, "run_times": {"this_property": ["r²SCAN+rVV10 single point with electric field gradients (36 atoms, 48 k-points, spin-polarised): 2.3 min on 16 vCPUs (Intel Xeon).", "r²SCAN+rVV10 single point (36 atoms, 48 k-points, spin-polarised): 3.5 min on 16 vCPUs (Intel Xeon).", "Together these used 93 vCPU-minutes."]}}